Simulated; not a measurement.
{"step": "Ni(cyclo[C(CHCH3)CHCHCHCH])* → Ni* + cyclo[C(CHCH3)CHCHCHCH]*", "face": "NiSi₂(111)", "about": "Part of a network of reactions for the thermal atomic layer deposition of NiSi2 on itself. The slab was cut from the crystal at rev-vdW-DF2's lattice (a = 5.437 Å), and is 10.9 Å thick, with its lowest 50% of atoms held and Si outermost. In rev-vdW-DF2 it had the lowest surface energy of 18 endings of 9 low-index faces that aren't polar, each in its smallest cell, at chemical potentials midway between those of the film's equilibria with its two neighbouring solids. In rev-vdW-DF2's tests of this slab with Cl, CO and an adatom, a finer k-mesh than the energies' moved an energy of adsorption by up to 0.02 eV (2.5%), a wider cell (where the site was the same) by 0.009 eV (1.1%), and more held layers by 0.01 eV (1.2%), where the percentages are of those energies' mean size.", "method": "Plane-wave PAW DFT in our DFT code. rev-vdW-DF2 made the structures and vibrations, from starts that learned potentials proposed, and r²SCAN+rVV10, optB88-vdW and RPBE are single points on those structures. optB88-vdW is close kin to rev-vdW-DF2, so their agreement shows little, and RPBE has no dispersion, so it binds large fragments too weakly. A star marks what is adsorbed. Each fragment is alone in its cell on a clean face, where a film that grows is crowded and rough. Energies are electronic, with no zero-point energy unless they say so. The slab is Ni36Si72, with its lowest 54 atoms held, in a cell of 1.15 nm² by 27.5 Å, with a dipole correction. Its k-mesh is 2×2 shifted for structures and 3×3 shifted for energies, which are extrapolated from a Gaussian smearing of 0.2 eV. Each energy had a search for lower electronic states. rev-vdW-DF2's also tested for a magnet, and the other methods have spin only where it found one. Wavenumbers are with the slab held still, so by the reduced mass the stretch of a bond to one of its atoms is too low, by up to about half where that atom is much the lighter. Reactants and products are each at their lowest found, and apart, from runs that aren't among those timed here. Atoms count as bonded within 1.22 times the sum of their covalent radii plus 0.1 Å, and hollows of different stacking aren't told apart.", "search": "The learned potential PET-MAD began 32 scans, and refined the lowest, which it also tried at 24 other places. Another learned potential climbed from 32 copies of the lowest tops. DFT tried 1 of the lowest paths, and a lower one may exist. Moves between sites and conformers are taken to be faster than the step. One calculator jumped between all these structures, which is the likely cause of any warning on its trajectory's energy.", "known_errors": ["Against 15 barriers of small molecules on Ru, Rh, Ir and NiAl, derived from measurements (three are those of functionals that match molecular beams, one of them RPBE), the mean absolute error was 0.41 eV (46% of the mean size) in rev-vdW-DF2, 0.50 (55%) in r²SCAN+rVV10, 0.35 (39%) in optB88-vdW and 0.16 (18%) in RPBE. On average rev-vdW-DF2 put the 7 from the gas 0.56 eV (77%) too low, the 5 splittings on the surface 0.29 eV (31%) too low and the 3 recombinations 0.28 eV (22%) too high. In rev-vdW-DF2, 29 differences between them of over 0.2 eV (0.87 on average) were 58% off, and 86% had the right sign. So rev-vdW-DF2 missed our pass mark (0.2 eV and 25%, with differences under 50% off and 85% right in sign). RPBE met it. Trends between faces are barely tested. No measured case had a halogen, a precursor or a large ligand, or was on Mo or a silicide.", "In all 26 whole reactions that were checked against tabulated enthalpies (of metal halides, carbonyls and RuO₄), all four methods put the way from the gaseous precursor to the film too far uphill, by a mean 1.6 to 1.9 eV a molecule (47% to 57% of the mean size). Their spread doesn't show this error, and how it's shared among the steps is unknown.", "A random 162 steps were searched again on PET-MAD alone, about three times as hard and from another seed. In rev-vdW-DF2 its top was over 0.1 eV lower (about 14% of a typical barrier) in 24, and that much higher in 11. Only 10 of the lower ones were converged saddles that lead to the products, and those were at most 0.5 eV lower.", "As a test of the program alone, VASP made r²SCAN+rVV10 single points on the same structures for 1099 steps of smaller fragments without spin. Its barriers differed from our DFT code's by a mean 0.004 eV (0.6% of their mean size), and by at most 0.03."], "outcome": "The top is a saddle that was converged on DFT's forces, with a negative curvature along its mode. DFT relaxations from its two sides gave the structures before and after it. Those could stop at 0.05 eV/Å, so either may be a shelf and no true minimum. The Ni–C distance is already 2.39 Å in the minimum before this saddle, as such a bond is stretched in the reactant too.", "top_above_the_reactants_eV": {"rev-vdW-DF2": 0.06, "r²SCAN+rVV10": 0.09, "optB88-vdW": 0.07, "RPBE": 0.07, "range": "0.03 eV, of values near zero (0.03 eV without RPBE)"}, "reaction_energy_eV": {"rev-vdW-DF2": 0.05, "r²SCAN+rVV10": 0.06, "optB88-vdW": 0.06, "RPBE": 0.02, "range": "0.04 eV, of values near zero (0.01 eV without RPBE)", "signs": "too near zero to tell"}, "rates": {"about": "By transition-state theory, at kT/h over the highest in free energy of the top and the two sides, with no tunnelling, diffusion or count of equivalent paths. Where two fragments meet, a constant is per site, and is to be multiplied by both coverages. The adsorbate's atoms vibrate harmonically on a rigid slab, with imaginary modes and those under 50 cm⁻¹ raised to that, which understates the entropy of what is loosely bound.", "°C": [200, 300, 400], "forward": {"rev-vdW-DF2_zero_point_change_to_the_top_eV": -0.01, "rev-vdW-DF2_prefactor_over_the_top_at_300_°C_per_s": "2.0e+12", "log10_rate_constant_per_s": {"rev-vdW-DF2": [11.7, 11.8, 11.9], "r²SCAN+rVV10": [11.4, 11.6, 11.7], "optB88-vdW": [11.7, 11.8, 11.9], "RPBE": [11.6, 11.7, 11.8], "range": [0.3, 0.2, 0.2], "range_without_RPBE": [0.3, 0.2, 0.2]}}, "backward": {"rev-vdW-DF2_zero_point_change_to_the_top_eV": -0.01, "rev-vdW-DF2_prefactor_over_the_top_at_300_°C_per_s": "2.9e+12", "log10_rate_constant_per_s": {"rev-vdW-DF2": [12.5, 12.5, 12.5], "r²SCAN+rVV10": [12.3, 12.3, 12.4], "optB88-vdW": [12.5, 12.5, 12.5], "RPBE": [12.0, 12.1, 12.2], "range": [0.5, 0.4, 0.3], "range_without_RPBE": [0.2, 0.2, 0.1]}}}, "in_rev-vdW-DF2": {"apart": {"Ni(cyclo[C(CHCH3)CHCHCHCH])*": "Ni to 3 Ni and 4 Si; C to 1 Si (×2)", "Ni*": "Ni to 3 Ni and 4 Si", "cyclo[C(CHCH3)CHCHCHCH]*": "C to 1 Si (×3)"}, "along_the_path": {"before": {"eV_against_the_top_on_the_structures_mesh": -0.04, "parting_Ni1–C13_Å": 2.39, "bonded": "Ni to 3 Ni and 4 Si; C to 1 Si (×2)"}, "top": {"eV_against_the_top_on_the_structures_mesh": 0.0, "parting_Ni1–C13_Å": 2.65, "bonded": "Ni to 3 Ni and 4 Si; C to 1 Si (×2)"}, "after": {"eV_against_the_top_on_the_structures_mesh": -0.11, "parting_Ni1–C13_Å": 3.33, "bonded": "Ni to 3 Ni and 4 Si; C to 1 Si (×2)"}}, "at_the_top": {"bonds_to_the_slab_Å": {"Ni1–Si(s)": [2.2, 2.28, 2.31, 2.35], "Ni1–Ni(s)": [2.57, 2.57, 2.58], "C6–Si(s)": [1.99], "C15–Si(s)": [2.11]}, "own_bonds_Å": {"C2–C6": 1.53, "C6–C8": 1.47, "C8–C9": 1.43, "C9–C11": 1.45, "C11–C13": 1.38, "C8–C15": 1.46, "C13–C15": 1.48}, "bader_charge_e": -1.2, "bader_charges_e": {"Ni1": -0.26, "C2": 0.02, "C6": -0.49, "C8": -0.02, "C9": -0.15, "C11": -0.02, "C13": -0.09, "C15": -0.39}, "work_function_eV": {"clean": 4.74, "with_it": 4.13}, "d_band_centre_of_the_bonded_atoms_when_clean_eV": -2.67, "largest_move_of_a_slab_atom_Å": 0.23, "wavenumbers_cm-1": "40i 95 108 160 188 192 204 209 221 227 235 289 416 484 566 617 668 704 797 808 834 866 886 939 972 985 1018 1035 1067 1084 1160 1188 1264 1301 1347 1353 1389 1436 1442 1465 2924 2940 2986 3003 3041 3057 3084 3119", "structure_Å": "Ni1 0.00 0.00 0.57; C2 5.44 2.14 2.76; H3 6.47 2.50 2.65; H4 4.76 2.92 2.38; H5 5.23 2.00 3.84; C6 5.25 0.81 2.01; H7 6.02 0.09 2.31; C8 3.92 0.20 2.17; C9 3.64 -1.19 2.37; H10 4.41 -1.91 2.65; C11 2.25 -1.32 2.74; H12 1.76 -2.26 2.99; C13 1.64 -0.09 2.65; H14 0.62 0.16 2.94; C15 2.64 0.90 2.19; H16 2.59 1.94 2.52; Si(s) -0.03 0.04 -1.63; Ni(s) 0.00 2.25 -0.67; Ni(s) 1.89 -1.07 -0.81; Ni(s) -1.94 -1.08 -0.73; Si(s) -1.95 1.15 0.13; Si(s) -0.01 -2.22 0.04; Si(s) 2.04 1.11 0.18; Si(s) 5.67 1.09 0.08"}}, "run_times": ["a search for a fragment's poses with the learned potential PET-MAD (124 atoms): 1,176 s on 16 vCPUs (Intel Xeon).", "a search for a step's saddles with the learned potential PET-MAD (124 atoms): 1,460 s on 16 vCPUs (AMD EPYC).", "rev-vdW-DF2 search for a saddle and its ends in our DFT code, with the learned potential PET-MAD choosing the steps, 3 runs (124 atoms): 596 to 898 s each on 16 vCPUs (AMD EPYC, Intel Xeon).", "rev-vdW-DF2 relaxation of a slab in our DFT code (108 atoms): 33 s on 16 vCPUs (AMD EPYC).", "rev-vdW-DF2 single point on a slab in our DFT code, with a search for lower electronic states, 3 runs (108 to 124 atoms): 26 to 497 s each on 16 vCPUs (AMD EPYC, Intel Xeon).", "r²SCAN+rVV10 single point on a slab in our DFT code, with a search for lower electronic states, 2 runs (108 to 124 atoms): 128 to 746 s each on 16 vCPUs (AMD EPYC, Intel Xeon).", "optB88-vdW single point on a slab in our DFT code, with a search for lower electronic states, 2 runs (108 to 124 atoms): 47 to 150 s each on 16 vCPUs (AMD EPYC, Intel Xeon).", "RPBE single point on a slab in our DFT code, with a search for lower electronic states, 2 runs (108 to 124 atoms): 45 to 68 s each on 16 vCPUs (AMD EPYC, Intel Xeon).", "searches for saddles and their ends with a learned potential, and not DFT (124 atoms): 31 s on one shared H100.", "rev-vdW-DF2 force constants of an adsorbate by finite differences in our DFT code, 3 runs (124 atoms): 618 to 1,736 s each on 16 vCPUs (AMD EPYC, Intel Xeon)."]}